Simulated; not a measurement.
{"formula": "Rb2Hg2PuTe4", "space_group": "C2/m", "property": "electric field gradients and quadrupole couplings", "method": {"name": "r²SCAN+rVV10", "program": "dft", "known_error": "These runs use the DFT code's usual PAW data, as the ground state did."}, "notes": ["The gradients are for atoms at rest. Vzz is the tensor's principal value of largest size. A coupling is the size of eQVzz/h, for the isotope's tabulated quadrupole moment Q (Stone, IAEA, INDC(NDS)-0833, 2021). A site's number counts its element's sites in the structure's order.", "Spin–orbit coupling is left out, which can move the gradients at and beside Hg, Pu and Te. In our tests it moved some heavy elements' by next to nothing, and Bi's in Bi₂Se₃ by over half.", "We haven't compared a gradient at Hg with measurement, so the known error doesn't cover it.", "The gradients are those of the magnetic state, whose order, uneven filling of the orbitals or slight distortion can give a site a gradient or an asymmetry that the structure's symmetry forbids. Where it makes a site's atoms differ, the largest is given. An NQR line leaves out the hyperfine field of that order, which would split it.", "The remaining notes are on the crystal's structure and ground state.", "A partly filled 5f shell has several states in r²SCAN, and a calculation can end in one that is up to 0.1 eV per atom above the lowest, with another gap and another ranking of the magnetic orders. In our tests, r²SCAN's volumes for metals with moments on plutonium ran from 6% too small to 10% too large.", "The ground state's moments on plutonium are the spins alone, without the orbital moments that spin–orbit coupling brings. The real moments on plutonium, and their order, may be quite different, and in many such metals they vanish.", "DFT can miss strong correlation in the 5f bands of plutonium, so the real states at the Fermi level may be quite different.", "r²SCAN+rVV10 can give a metal moments that are too large, or that the real one lacks, and can choose the wrong order."], "caution": "Some of these results are doubtful; see the notes after them.", "structure": {"cell": {"a": 16.771, "b": 4.764, "c": 8.509, "beta": 108.82}, "sites": [["Rb", "4i", 0.1304, 0, 0.5784], ["Hg", "4i", 0.3349, 0, 0.0153], ["Pu", "2a", 0, 0, 0], ["Te", "4i", 0.2026, 0, 0.1894], ["Te", "4i", 0.4994, 0, 0.2533]], "relaxed_in": "r²SCAN+rVV10", "starting_structure": "a calculated one from the Alexandria database"}, "values": {"sites": {"Rb": {"Vzz_1e21_V_per_m2": 0.65, "asymmetry": 0.14, "isotope": "87Rb", "quadrupole_coupling_size_MHz": 2.09, "highest_NQR_line_MHz": 1.05}, "Hg": {"Vzz_1e21_V_per_m2": 11.4, "asymmetry": 0.68, "Vzz_axis": "towards a neighbouring Te", "isotope": "201Hg", "quadrupole_coupling_size_MHz": 107, "highest_NQR_line_MHz": 57.4}, "Pu": {"Vzz_1e21_V_per_m2": null}, "Te1": {"Vzz_1e21_V_per_m2": -22.4, "asymmetry": 0.68}, "Te2": {"Vzz_1e21_V_per_m2": 33.8, "asymmetry": 0.25}}}, "ground_state": {"method": "r²SCAN+rVV10", "program": "dft", "energy_above_hull_meV_per_atom": 57, "magnetic_order": "ferromagnetic", "kind_of_order_is_decided_in_this_method": false}, "notes_on_the_results": {"notes": ["In 10²¹ V/m², Vzz comes out as +18.0 (asymmetry 0.35) at Pu. That isn't given as a value, since the f shell may be partly filled, and this calculation can't be relied on for which of its orbitals are filled.", "At Rb, Te1 and Te2, a coarser mesh of k-points may change the gradient by up to a quarter, or by 0.04 × 10²¹ V/m² where it is small.", "The remaining notes are on the crystal's structure and ground state.", "The magnetic order is undecided, since an order that lay near or below parallel spins in rougher runs has no final run on this structure.", "A distortion to a lower symmetry strains the crystal by up to 0.4% and shifts atoms by up to 0.02 Å, which is averaged out in the structure that is given."]}, "run_times": {"this_property": ["r²SCAN+rVV10 single point with electric field gradients (18 atoms, 336 k-points, spin-polarised): 2.5 min on 60 vCPUs (Intel Xeon).", "r²SCAN+rVV10 single point with electric field gradients on a coarser k-mesh as a check (18 atoms, 160 k-points, spin-polarised): 8.8 min on 16 vCPUs (Intel Xeon).", "Together these used 4.9 vCPU-hours."]}}